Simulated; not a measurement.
{"material": "amorphous As₄₃Ge₂₇Te₃₀", "family": "infrared chalcogenide glasses", "design": {"base": "As", "second": "Te", "second_percent": 30, "third": "Ge", "third_percent": 27, "fourth": null, "fourth_percent": 0}, "nominal_atomic_percent": {"As": 43.0, "Ge": 27.0, "Te": 30.0}, "method": "One cell of this glass, which learned potentials quenched from the melt and DFT then relaxed. One cell's values scatter about the glass's. The melts were cooled under a load, which was chosen to bring six trial glasses near their measured densities. So fast a quench leaves more disorder than a real glass has, and the composition may really crystallise or unmix. VASP then calculated the cells in r²SCAN+rVV10 at one k-point, without spin. A cell counts as relaxed if no force is over 0.15 eV/Å. A learned potential proposes how the ions follow a strain or a field, and directions in which it slides are pinned. That can leave one cell's modulus a fifth too high. The moduli are Voigt's averages, an upper bound. Neighbours are counted within 0.4 Å of the sum of their covalent radii but not across four-membered rings, and their means are over the atoms. The mean bond length averages each kind of bond's median. The formation energy is from the elements' crystals and molecules, whose runs had their own cutoff and k-meshes, with no correction. The electrons' responses are plain r²SCAN's. The spectrum is of independent electrons on a finer mesh, with the empty bands raised by HSE06's shift. Tauc's line is fitted where α is 100,000 to 400,000 per cm. The index is at 1550 nm, from that spectrum alone. The index leaves out the defects' absorption, below the Tauc gap or under 0.25 eV in r²SCAN. A nearly gapless cell's index can be a fifth from the others'.", "check_against_measurements": {"summary": "Against measurements on chalcogenide films and glasses, this method's mean error, and its root-mean-square error in a change, were: density 3% low and 4% (32 cases, and 1 with no value); Young's modulus 14% low and 20% (32 cases); index 7% high and 11% (18 cases); dielectric constant κ 4% high and 24% (8 cases, and 2 with no value); Tauc gap 22% low and 29% (27 cases). Over amorphous materials of all sorts, they were 1% high and 2% for 50 bond lengths, and 1% high and 13% for 53 coordination numbers. Between like materials the Tauc gap did no better than predicting no change. There were too few cases to judge dielectric constant κ. No formation energy or thermal conductivity was compared.", "properties": {"density": {"bar": "met", "least_change_taken_as_resolved": "10%"}, "Young's modulus": {"bar": "missed, with an error in a change of 20%, against a bar of 13% and 44% for predicting no change", "least_change_taken_as_resolved": "22%"}, "refractive index": {"bar": "missed, with an error in a change of 11%, against a bar of 3.5% and 22% for predicting no change", "least_change_taken_as_resolved": "13%"}, "mean bond length": {"bar": "missed, with an error in a change of 2.7% among films, against a bar of 2% and 22% for predicting no change", "least_change_taken_as_resolved": "4%"}, "mean coordination number": {"bar": "missed, with an error in a change of 13% (15% among films), against a bar of 10% and 69% for predicting no change", "least_change_taken_as_resolved": "17%"}}, "failed": {"Tauc gap, between like materials": "an error in a change of 29%, against a bar of 9% and 24% for predicting no change"}}, "atoms_in_the_cell": {"As": 42, "Ge": 27, "Te": 30}, "density_g_per_cm3": 5.168, "youngs_modulus_gpa": 28.155, "mean_coordination": 2.949, "mean_bond_length_angstrom": 2.554, "formation_energy_ev_per_atom": 0.084, "bulk_modulus_gpa": 19.555, "shear_modulus_gpa": 11.172, "failures": [], "structure_from_the_learned_potential": {"cubic_cell_side_angstrom": 14.184, "positions_angstrom": {"As": [[13.818, 12.049, 8.199], [12.619, 8.287, 0.389], [7.574, 13.938, 0.597], [7.399, 2.894, 9.176], [6.28, 9.053, 7.905], [1.67, 4.862, 9.915], [12.617, 1.928, 5.3], [13.241, 7.003, 2.4], [7.648, 4.034, 5.375], [12.111, 4.919, 1.561], [1.388, 12.29, 9.977], [2.771, 2.825, 5.152], [3.503, 6.521, 6.489], [7.025, 6.706, 7.684], [5.793, 12.658, 1.678], [4.975, 5.477, 8.167], [2.99, 12.563, 5.991], [2.703, 0.119, 9.307], [9.678, 3.9, 12.688], [2.653, 12.485, 3.526], [9.253, 2.39, 7.595], [9.312, 7.826, 13.616], [9.349, 5.169, 10.599], [13.19, 12.299, 3.602], [5.839, 0.811, 4.823], [1.935, 4.64, 6.621], [7.3, 8.738, 4.441], [4.46, 6.419, 4.204], [11.388, 2.107, 8.75], [8.266, 9.888, 2.358], [5.424, 10.387, 4.717], [0.415, 9.782, 7.649], [2.636, 10.191, 6.621], [4.438, 1.727, 6.619], [6.456, 2.848, 3.58], [7.087, 6.718, 13.405], [3.813, 10.331, 2.823], [8.313, 2.068, 1.141], [14.179, 0.236, 4.305], [10.508, 10.092, 3.384], [6.527, 6.884, 11.014], [7.141, 11.819, 3.58]], "Ge": [[10.731, 12.536, 3.603], [12.687, 7.286, 11.007], [0.706, 5.709, 4.821], [0.728, 13.479, 6.494], [11.551, 4.269, 9.887], [0.553, 8.991, 13.508], [4.351, 9.3, 12.746], [10.239, 7.296, 11.421], [1.745, 6.8, 2.783], [6.036, 3.498, 7.186], [4.344, 0.006, 2.967], [10.459, 4.52, 3.36], [4.074, 7.002, 11.734], [2.516, 1.396, 11.408], [12.814, 7.061, 4.933], [11.667, 10.359, 1.204], [0.236, 1.363, 12.465], [8.209, 0.429, 11.908], [8.385, 14.159, 7.328], [4.313, 4.036, 3.65], [6.697, 6.37, 5.242], [0.301, 5.751, 11.714], [7.149, 9.105, 10.252], [3.218, 1.412, 1.103], [10.543, 0.804, 10.659], [9.793, 13.209, 1.309], [10.038, 5.672, 0.281]], "Te": [[2.427, 7.416, 9.685], [3.401, 10.77, 9.111], [10.611, 5.88, 5.572], [6.156, 10.986, 11.763], [13.945, 3.612, 3.632], [13.37, 12.338, 1.0], [10.324, 1.965, 4.008], [7.263, 2.875, 12.968], [10.708, 13.196, 6.126], [2.382, 10.82, 13.71], [0.571, 1.299, 0.881], [5.488, 8.267, 0.708], [6.375, 0.578, 9.836], [9.74, 9.407, 10.03], [12.942, 3.661, 12.25], [12.656, 9.481, 5.892], [1.66, 6.614, 13.725], [4.142, 0.261, 13.111], [13.547, 9.682, 11.277], [3.512, 3.818, 11.477], [0.846, 1.431, 8.024], [9.874, 12.889, 9.232], [3.763, 3.976, 1.111], [12.759, 13.736, 11.589], [8.266, 5.389, 2.179], [10.664, 1.179, 0.16], [1.539, 9.322, 3.737], [9.757, 11.2, 13.828], [12.754, 6.227, 8.617], [8.482, 9.701, 6.592]]}}, "structure_relaxed_by_dft": {"cubic_cell_side_angstrom": 14.213, "positions_angstrom": {"As": [[13.842, 12.071, 8.222], [12.66, 8.23, 0.41], [7.541, 13.908, 0.484], [7.431, 2.997, 9.148], [6.365, 9.168, 7.881], [1.654, 4.855, 9.972], [12.078, 1.196, 5.64], [13.351, 7.106, 2.512], [7.709, 4.135, 5.31], [12.622, 4.843, 1.835], [1.302, 12.358, 10.041], [2.784, 2.919, 5.16], [3.534, 6.643, 6.542], [7.118, 6.823, 7.689], [5.703, 12.717, 1.577], [5.066, 5.579, 8.17], [3.009, 12.658, 6.045], [2.617, 0.151, 9.316], [9.609, 3.861, 12.557], [2.639, 12.542, 3.575], [9.225, 2.3, 7.566], [9.451, 7.773, 13.59], [9.399, 5.123, 10.482], [13.317, 12.207, 3.604], [5.825, 0.913, 4.771], [1.994, 4.736, 6.64], [7.365, 8.851, 4.397], [4.468, 6.531, 4.257], [11.354, 1.96, 8.744], [8.282, 9.956, 2.22], [5.527, 10.526, 4.759], [0.471, 9.828, 7.722], [2.701, 10.283, 6.685], [4.456, 1.802, 6.607], [6.458, 2.97, 3.556], [7.219, 6.696, 13.405], [3.855, 10.419, 2.878], [8.136, 2.057, 1.047], [14.015, 0.205, 4.377], [10.512, 10.081, 3.338], [6.606, 6.935, 11.047], [7.179, 11.939, 3.419]], "Ge": [[10.873, 12.512, 3.519], [12.745, 7.226, 11.057], [0.78, 5.786, 4.808], [0.723, 13.518, 6.505], [11.586, 4.132, 9.847], [0.595, 8.904, 13.589], [4.461, 9.244, 12.827], [10.3, 7.228, 11.381], [1.783, 6.978, 2.819], [6.085, 3.595, 7.128], [4.313, 0.052, 2.946], [10.689, 4.535, 3.365], [4.178, 6.944, 11.791], [2.422, 1.422, 11.44], [12.894, 7.134, 5.058], [11.719, 10.349, 1.175], [0.152, 1.324, 12.49], [8.012, 0.477, 11.842], [8.132, 14.162, 7.573], [4.316, 4.151, 3.677], [6.732, 6.482, 5.249], [0.287, 5.676, 11.81], [7.261, 9.163, 10.249], [3.17, 1.44, 1.105], [10.376, 0.802, 10.703], [9.776, 13.297, 1.307], [10.356, 5.576, 0.109]], "Te": [[2.488, 7.378, 9.753], [3.353, 10.861, 9.226], [10.663, 5.897, 5.571], [6.21, 10.997, 11.817], [14.049, 3.59, 3.827], [13.395, 12.386, 0.985], [10.351, 1.945, 3.828], [7.14, 2.952, 12.903], [10.619, 13.215, 6.049], [2.459, 10.726, 13.8], [0.518, 1.422, 0.914], [5.613, 8.2, 0.731], [6.224, 0.741, 9.749], [9.871, 9.307, 9.913], [12.911, 3.597, 12.291], [12.674, 9.549, 6.014], [1.636, 6.491, 13.83], [3.968, 0.177, 13.143], [13.558, 9.652, 11.387], [3.498, 3.825, 11.596], [0.801, 1.482, 7.984], [9.589, 12.831, 9.423], [3.821, 3.983, 1.093], [12.632, 13.768, 11.643], [8.57, 5.338, 2.052], [10.554, 1.296, 0.132], [1.604, 9.432, 3.858], [9.769, 11.225, 13.891], [12.87, 6.111, 8.655], [8.59, 9.751, 6.533]]}}, "run_times": ["melt and quench on a learned NEP in LAMMPS, and an anneal on PET-MAD-S 1.6, 6 runs (97 to 101 atoms): 859 to 997 s each on 4 vCPUs (AMD EPYC).", "r²SCAN+rVV10 relaxation in VASP, 6 runs (97 to 101 atoms): 573 to 1,007 s each on 16 vCPUs (AMD EPYC, Intel Xeon).", "r²SCAN response to a field in VASP, with no result: 111 s on 16 vCPUs (AMD EPYC).", "r²SCAN+rVV10 elastic constants in VASP, 6 runs (97 to 101 atoms): 709 to 1,263 s each on 16 vCPUs (AMD EPYC, Intel Xeon).", "HSE06 levels in VASP, 4 runs (97 to 101 atoms): 154 to 216 s each on 16 vCPUs (AMD EPYC, Intel Xeon).", "r²SCAN optical spectrum in VASP, 4 runs (97 to 101 atoms): 384 to 820 s each on 16 vCPUs (AMD EPYC, Intel Xeon).", "r²SCAN response to a field in VASP, 3 runs (99 to 101 atoms): 1,943 to 4,245 s each on 16 vCPUs (AMD EPYC, Intel Xeon).", "r²SCAN+rVV10 force constants in VASP, 3 runs (99 to 101 atoms): 456 to 649 s each on 16 vCPUs (AMD EPYC, Intel Xeon)."]}